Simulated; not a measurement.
{"formula": "Sr2CuO2F", "space_group": "R-3m", "property": "effective masses", "method": {"name": "r²SCAN without spin–orbit coupling or phonons, as the bare bands' conductivity masses, averaged over each edge's carriers at 300 K", "program": "The DFT code and BoltzTraP2 26.3.1", "known_error": "We have no test on bands as narrow as its holes', whose masses depend strongly on the functional, and whose real carriers often hop as small polarons, while in our tests the electrons' masses of 12 semiconductors were 8% off HSE06's."}, "notes": ["A carrier's mass is the harmonic mean over directions.", "The distance to the next band is the least at one k-point, among the states within 0.1 eV of the edge.", "Values are capped at 50 mₑ. A heavier mass is only rough, and the interpolation's noise can make it far too light.", "Coordinates of k are in the reciprocal axes of the conventional cell.", "The remaining notes are on the crystal's structure and ground state.", "r²SCAN binds monovalent Cu in oxides too weakly against divalent Cu and the metal, by about 0.1 eV for each Cu atom in our test against measurement. So it makes Cu₂O unstable against CuO and Cu, though the real one is stable.", "r²SCAN puts Cu's and Ag's filled d levels too high, so such a compound's gap is typically 0.8 to 1.5 eV too narrow, and can close."], "caution": "Some of these results are doubtful; see the notes after them.", "structure": {"cell": {"a": 3.944, "c": 24.417}, "sites": [["Sr", "6c", 0, 0, 0.2318], ["Cu", "3a", 0, 0, 0], ["O", "6c", 0, 0, 0.0736], ["F", "3b", 0, 0, 0.5]], "relaxed_in": "r²SCAN", "starting_structure": "a calculated one from the Open Quantum Materials Database"}, "values": {"electron_mass_mₑ": 0.87, "electron_masses_by_direction_mₑ": {"in the ab plane": 1.1, "along c": 0.6}, "electron_density_of_states_mass_mₑ": 0.89, "effective_density_of_conduction_states_at_300_K_per_cm3": 2.1e+19, "conduction_bottom_at": "Γ", "distance_to_the_next_conduction_band_eV": 2.34, "hole_mass_mₑ": 20, "hole_masses_by_direction_mₑ": {"in the ab plane": 13, "along c": "over 50"}, "hole_density_of_states_mass_mₑ": 29, "effective_density_of_valence_states_at_300_K_per_cm3": 3.9e+21, "valence_top_at": "zone-boundary point k = (0.5, 0, 0.5)", "distance_to_the_next_valence_band_eV": 0.01}, "ground_state": {"method": "r²SCAN", "program": "dft", "energy_above_hull_meV_per_atom": 92, "magnetic_order": "none"}, "notes_on_the_results": {"notes": ["Holes, whose edge lies at the zone-boundary point k = (0.5, 0, 0.5): 13.1 mₑ in the ab plane and 780 along c, with a harmonic mean of 19.5. Their density-of-states mass, with all bands and valleys, is 29.0 mₑ. At the edge's own wavevector, the next band lies 0.12 eV lower. Among the states within 0.1 eV of the edge, that vertical distance falls to about 0.01 eV.", "HSE06 puts the valence top near k = (0.3, 0.3, 0), so the holes' masses may differ from these."]}, "run_times": {"this_property": ["r²SCAN single point with band energies, 5 runs (6 atoms, 100 k-points): from 7 s (bands at 66 k-points) to 19 s (bands at 320 k-points) on 4 vCPUs (AMD EPYC), summing to 63 s.", "BoltzTraP2, band interpolation and Boltzmann transport (6 atoms, 4 bands, 298 irreducible k-points): 5 s on 4 vCPUs (AMD EPYC).", "Together these used 4.5 vCPU-minutes."]}}